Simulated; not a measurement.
{"formula": "Rb2UTaS6", "space_group": "R-3m", "property": "refractive index and optical absorption", "method": {"name": "r²SCAN+rVV10 by independent particles, moved to HSE06's gap, without excitons, local fields, phonons or spin–orbit coupling", "program": "dft", "known_error": "We have no test on magnets, and in our tests on 54 other crystals with direct gaps over 1.2 eV, it missed the refractive index measured below the gap by 3% on average."}, "notes": ["Spin–orbit coupling, which is left out, splits a partly filled f shell, and may change the gap and this spectrum markedly.", "The onsets share the error of HSE06's gap. We have no test on such magnets, and in our tests on four magnetic dioxides of actinides HSE06 missed the measured gap by 0.3 eV on average.", "The remaining notes are on the crystal's structure and ground state.", "A partly filled 5f shell has several states in r²SCAN, and a calculation can end in one that is up to 0.1 eV per atom above the lowest, with another gap and another ranking of the magnetic orders.", "The ground state's moments on uranium are the spins alone, without the orbital moments that spin–orbit coupling brings. The real moments on uranium, and their order, may be quite different, or they may vanish.", "r²SCAN puts the filled 5f levels of uranium too high and the empty ones too low, so the real gap may be much wider than r²SCAN's.", "r²SCAN+rVV10 can choose the wrong magnetic order, or give one to a crystal that really has none."], "caution": "Some of these results are doubtful; see the notes after them.", "structure": {"cell": {"a": 7.161, "c": 36.138}, "sites": [["Rb", "6c", 0, 0, 0.1272], ["Rb", "6c", 0, 0, 0.2899], ["U", "6c", 0, 0, 0.4111], ["Ta", "3a", 0, 0, 0], ["Ta", "3b", 0, 0, 0.5], ["S", "18h", 0.1577, 0.8423, 0.459], ["S", "18h", 0.1589, 0.8411, 0.0391]], "relaxed_in": "r²SCAN+rVV10", "starting_structure": "a calculated one from the Alexandria database"}, "values": {"refractive_index_at_long_wavelengths": 2.92, "electronic_permittivity": 8.55, "refractive_index_at_589_nm": 3.37, "refractive_index_at_589_nm_by_polarisation": {"across c": 3.18, "along c": 3.73}, "birefringence_at_long_wavelengths": 0.43, "birefringence_at_589_nm": 0.561, "abbe_number": null, "onset_of_direct_absorption_at_1_per_μm_eV": 0.98, "onset_above_band_gap_eV": 0.2, "onset_of_direct_absorption_at_10_per_μm_eV": 1.06, "direct_absorption_at_589_nm_per_μm": 14, "efficiency_of_an_ideal_solar_cell_0.5_μm_thick_by_direct_absorption_percent": 21.6}, "ground_state": {"method": "r²SCAN+rVV10", "program": "dft", "energy_above_hull_meV_per_atom": 44, "magnetic_order": "antiferromagnetic"}, "notes_on_the_results": {"notes": ["Every transition is moved up by 0.42 eV, which makes the least direct gap 0.79 eV, as in HSE06. That is also its band gap.", "The transition across r²SCAN+rVV10's least direct gap is forbidden or nearly so: its Kane energy 2|p|²/m is under 0.01 eV. The first transition at that point whose mean Kane energy is 1 eV or more lies 0.97 eV higher.", "Some polarisation reaches 1 per μm at 0.97 eV, and at 1.13 eV all of them do, a spread of 0.16 eV. By axis, it is first reached at 1.11 eV across c and 0.97 eV along c.", "Up to 8 eV, the mean ε₂, smoothed by 0.1 eV, has peaks of 2.8 at 1.1 eV, 9.6 at 2.5 eV, 8.6 at 3.3 eV and 5.3 at 6.2 eV.", "Light of 589 nm lies above the direct gap, so the index there is the real part of a complex one, which we haven't tested and which can change fast with the wavelength. The mean index doesn't rise from 656 nm to 486, where it is 3.11 and 2.86, so it has no Abbe number.", "Sunlight (AM1.5G) offers 55.2 mA/cm² above the band gap of 0.79 eV, of which a film 500 nm thick on a mirror, with no reflection at its front, absorbs 46.8. With only the radiative loss of a perfect absorber with that gap, a film's efficiency would be 21.6%. That is as uncertain as the absorption near the edge.", "The shift exceeds the gap that it corrects, so the strength of the absorption near the edge is uncertain. Where that absorption is strong, the index is uncertain too, even at long wavelengths. In a magnet one shift for all transitions is crude, and those within an ion's own shell, which colour many such crystals, are missing. With uranium, spin–orbit coupling could lower the edge by anything from almost nothing to about 1.2 eV, and no value from this spectrum is corrected for that. If p, d or f levels of uranium form a band edge, spin–orbit coupling mixes them, which can brighten a weak or forbidden transition, though not one that parity forbids, and can shrink the spread between polarisations. r²SCAN+rVV10 misplaces the f levels of uranium, so the transitions from or to them are unreliable.", "The order of its spins splits polarisations that the given structure makes alike, so the spread of the onsets is unsure, and the birefringence may owe something to that order.", "The remaining notes are on the crystal's structure and ground state.", "The ground state's band edges weren't searched for again with spin–orbit coupling, so its gap with that may be too wide."]}, "run_times": {"this_property": ["HSE06 single point with band energies, 2 runs (40 atoms, 9 k-points, bands at 6 k-points, spin-polarised): 18 to 30 min each on 32 vCPUs (Intel Xeon).", "PBEsol+U single point, 2 runs (40 atoms, 4 k-points, spin-polarised): 47 s to 2.2 min each on 4 vCPUs (Intel Xeon).", "PBEsol+U search for the lowest filling of the orbitals (40 atoms, 4 k-points, spin-polarised, light settings): 89 s on 4 vCPUs (Intel Xeon).", "r²SCAN+rVV10 single point with independent-particle optics, 2 runs (40 atoms, 64 k-points, spin-polarised): 8.2 min (1 k-point for the optics, 118 empty bands) and 2.9 h (259 empty bands, k·p interpolation between the k-points) on 16 vCPUs (Intel Xeon).", "Together these used 75 vCPU-hours."]}}